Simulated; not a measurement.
{"formula": "CsBeSbTe3", "space_group": "P2_1/m", "property": "electric field gradients and quadrupole couplings", "method": {"name": "r²SCAN+rVV10", "program": "dft", "known_error": "In our tests on 74 crystals, 83 quadrupole couplings of various elements lay typically 10% from the measured ones, and within 25% four times in five, though small ones can be far off."}, "notes": ["The gradients are for atoms at rest. Vzz is the tensor's principal value of largest size. A coupling is the size of eQVzz/h, for the isotope's tabulated quadrupole moment Q (Stone, IAEA, INDC(NDS)-0833, 2021). A site's number counts its element's sites in the structure's order.", "Spin–orbit coupling is left out, which can move the gradients at and beside Sb and Te. In our tests it moved some heavy elements' by next to nothing, and Bi's in Bi₂Se₃ by over half.", "The remaining notes are on the crystal's structure and ground state.", "The gap in r²SCAN+rVV10 is typically 20 to 30% too narrow, by our tests.", "With spin–orbit coupling a gap in r²SCAN+rVV10 is usually too narrow, so it needn't be nearer the real one than the gap without."], "caution": "Some of these results are doubtful; see the notes after them.", "structure": {"cell": {"a": 10.358, "b": 4.27, "c": 10.518, "beta": 111.38}, "sites": [["Cs", "2e", 0.247, 0.25, 0.2049], ["Be", "2e", 0.6059, 0.25, 0.0766], ["Sb", "2e", 0.1277, 0.25, 0.6662], ["Te", "2e", 0.462, 0.25, 0.8277], ["Te", "2e", 0.831, 0.25, 0.5284], ["Te", "2e", 0.8567, 0.25, 0.1239]], "relaxed_in": "r²SCAN+rVV10", "starting_structure": "a calculated one from the Alexandria database"}, "values": {"sites": {"Cs": {"Vzz_1e21_V_per_m2": -5.64, "asymmetry": 0.92, "isotope": "133Cs", "quadrupole_coupling_size_MHz": 0.468, "highest_NQR_line_MHz": 0.091}, "Be": {"Vzz_1e21_V_per_m2": -0.103, "asymmetry": 0.39, "isotope": "9Be", "quadrupole_coupling_size_MHz": 0.132, "highest_NQR_line_MHz": 0.068}, "Sb": {"Vzz_1e21_V_per_m2": 3.07, "asymmetry": 0.91, "Vzz_axis": "along c", "isotope": "121Sb", "quadrupole_coupling_size_MHz": 40.3, "highest_NQR_line_MHz": 10.8}, "Te1": {"Vzz_1e21_V_per_m2": -13.0, "asymmetry": 0.3}, "Te2": {"Vzz_1e21_V_per_m2": 20.9, "asymmetry": 0.23}, "Te3": {"Vzz_1e21_V_per_m2": -11.8, "asymmetry": 0.08}}}, "ground_state": {"method": "r²SCAN+rVV10", "program": "dft", "energy_above_hull_meV_per_atom": 37, "magnetic_order": "none"}, "notes_on_the_results": {"notes": ["By Löwdin's projections, Sb's p orbital along the axis of Vzz holds 0.87 electrons, and the two across it 0.88 each on average. These counts move charge from anions to cations, so they compare only between sites with like neighbours, and to about 0.03 electron. In our tests an imbalance of under 0.2 electron followed the gradient poorly.", "Where the asymmetry is near 1, Vzz's sign and axis say little."]}, "run_times": {"this_property": ["r²SCAN+rVV10 single point with electric field gradients (12 atoms, 100 k-points): 17 s on 16 vCPUs (Intel Xeon).", "r²SCAN+rVV10 single point (12 atoms, 100 k-points): 22 s on 16 vCPUs (Intel Xeon).", "Together these used 10 vCPU-minutes."]}}